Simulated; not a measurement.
{"formula": "CuInTe2", "space_group": "I-42d", "property": "the elastic constants, and the bulk, shear and Young's moduli, in a hybrid", "method": {"name": "small strains in a hybrid, starting from the crystal as relaxed in HSEsol", "program": "dft", "run_in": "HSEsol", "as_run": ["The DFT code strained the relaxed crystal in HSEsol. Its stresses are corrected for a coarse k-mesh by runs of r²SCAN."], "in_general": "The crystal is strained slightly along each independent direction, in the hybrid that relaxed it and its own magnetic order. Each cell's atoms are relaxed on a coarse k-mesh, and r²SCAN's change of stress on a fine one corrects for that, except in a magnetic or correlated insulator, or where a strain nearly closes r²SCAN's gap. The moduli are Hill's means at 0 K. The DFT code relaxes the crystal and each strained cell's atoms, and gives the stresses. Our own scripts combine them and fit the constants."}, "notes": ["The DFT code strained the relaxed crystal in HSEsol. Its stresses are corrected for a coarse k-mesh by runs of r²SCAN."], "values": {"bulk_modulus_in_GPa": 52, "shear_modulus_in_GPa": 23, "Young's_modulus_in_GPa": 60}, "structure": {"cell": {"a": 6.17, "c": 12.372}, "sites": [["Cu", "4a", 0, 0, 0], ["In", "4b", 0, 0, 0.5], ["Te", "8d", 0.2201, 0.25, 0.125]], "relaxed_in": "HSEsol", "starting_structure": "a measured one from the Crystallography Open Database"}, "notes_on_the_results": {"notes": ["Elastic constants in GPa (atoms relaxed under strains of about 1%, x along a and y in the plane of a and b): C₁₁ = 71.4, C₁₂ = 43.0, C₁₃ = 42.7, C₃₃ = 71.5, C₄₄ = 30.9, C₆₆ = 31.4.", "A polycrystal, by Hill's mean: bulk modulus 52.3 GPa, shear modulus 22.8 GPa, Young's modulus 59.7 GPa, Poisson's ratio 0.31.", "Held at the hybrid's lattice and not its own, and with its atoms relaxed, r²SCAN gives a bulk modulus of 56.6 GPa and a shear modulus of 22.0 GPa."]}, "run_times": {"this_calculation": ["r²SCAN relaxation in a fixed cell for the elastic constants, 5 runs (8 atoms, 245 k-points): from 41 s (4 steps) to 2.1 min (5 steps) on 16 vCPUs, summing to 7.3 min.", "HSEsol relaxation in a fixed cell for the elastic constants, 4 runs (8 atoms, 32 k-points): from 3.2 min to 4.8 min (both of those: 3 steps) on 16 vCPUs (AMD EPYC), summing to 17 min.", "r²SCAN single point for the elastic constants, 8 runs (8 atoms): from 5 s (32 k-points) to 27 s (245 k-points) on 4 vCPUs (AMD EPYC), summing to 1.9 min.", "Together these used 6.5 vCPU-hours."]}}